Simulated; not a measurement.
{"formula": "Nb4AlC3", "space_group": "P6_3/mmc", "property": "lattice thermal conductivity", "of": {"temperature_K": 300}, "method": {"name": "the phonons' Boltzmann equation with three-phonon, four-phonon and isotope scattering but none by electrons, and wave-like tunnelling between branches, on forces from r²SCAN", "program": "The DFT code, phono3py 4.13 and FourPhonon 1.3, with our own scripts for the force constants", "known_error": "In our test on six metals, against the lattice's part in published calculations that have the electrons' scattering, three came within 15% and three were about 2 to 4 times too high, and four carbides and nitrides that we checked for their high values were 4 to 9 times too high."}, "notes": ["The crystal is taken as perfectly ordered, and any mixing of its elements on one kind of site, as in a solid solution, would usually lower the conductivity, and greatly if their masses differ widely.", "The conductivity is a mean over directions, for the perfect lattice as it is at 0 K, whether or not that survives to this temperature.", "The force constants were fitted to the forces in 54 randomly displaced supercells, without the long-range forces of Born charges, which need a gap.", "In r²SCAN the crystal has no gap, or one of under 0.1 eV. Heat that electrons carry, which is most of a good metal's, is left out, and so is their scattering of phonons. In our test, InAs, InSb and black phosphorus, whose calculated gaps are under 0.1 eV, came within 13% of their measured conductivities. Cu, TiC and θ-TaN came within 15% of the lattice's part in published calculations that have that scattering, but W was 4 times as high. Al was about 2 to 3.5 times as high as published even without it. TiN, HfN, TaC and NbC, which were checked for their high values, were 4 to 9 times as high as published lattice parts.", "The strongest bonds set the cubic forces' share, which says little of a loosely held atom.", "The carriers' medians are weighted by the heat that each mode carries, and that of the free path needn't be the product of the other two. These medians follow whichever modes still carry the heat, so more scattering can raise them.", "The carriers' speed along a direction is only its part that way, and the figures that name no direction are of the mean.", "Branches are counted from the lowest at each wavevector.", "The phonons' mesh has 507 wavevectors, and a listed mode's share of the heat is that of all its equivalent wavevectors together. The modes nearest Γ also stand for the longer waves that the mesh misses, so their shares, and those of the lowest frequencies, depend on the mesh. The four-phonon rates are sampled at random, so the lifetime and share of a mode that is scattered mostly that way can be far off.", "The grains' walls are taken to scatter every phonon.", "The heat capacity and the diffusivity too are the vibrations' alone.", "The supercells' electrons are smeared by 0.2 eV, which weakens any anomaly that comes from the Fermi surface.", "Wavevectors q are in the reciprocal axes of the conventional cell."], "caution": "Some of these results are doubtful; see the notes after them.", "values": {"conductivity_W_per_m_K": 51, "conductivity_by_axis_W_per_m_K": {"a": 68, "b": 68, "c": 19}, "isotopically_pure_conductivity_W_per_m_K": 52, "conductivity_in_100_nm_grains_W_per_m_K": 26, "lattice_thermal_diffusivity_mm2_per_s": 21, "isochoric_heat_capacity_MJ_per_m3_K": 2.45, "heat_carriers": {"median_free_path_nm": 94, "median_speed_km_per_s": 2.5, "median_lifetime_ps": 36, "percent_of_heat_capacity_that_carries_half_the_heat": 7.2}, "heat_carriers_along_the_best_direction": {"median_speed_km_per_s": 2.0, "median_lifetime_ps": 37, "percent_of_heat_capacity_that_carries_half_the_heat": 4.1}, "heat_carriers_along_the_worst_direction": {"median_speed_km_per_s": 1.6, "median_lifetime_ps": 31, "percent_of_heat_capacity_that_carries_half_the_heat": 2.7}, "frequency_below_which_heat_is_carried_cm-1": {"50%": 178, "90%": 230}, "percent_of_heat_by_frequency_cm-1": {"0 to 50": 7, "50 to 75": 4, "75 to 100": 8, "100 to 125": 7, "125 to 150": 10, "150 to 175": 12, "175 to 200": 17, "200 to 225": 21, "225 to 250": 11, "over 250": 3}, "percent_of_heat_by_branch": {"1": 5, "2": 6, "3": 5, "4": 4, "5": 9, "6": 5, "7 to 48": 66}, "modes_that_carry_the_most_heat": [{"branch": 5, "at": "q = (1/13, 0, 1/3)", "equivalent_wavevectors": 12, "frequency_cm-1": 80, "speed_km_per_s": 7.0, "lifetime_ps": 39, "percent_of_heat": 3.3}, {"branch": 5, "at": "q = (1/13, 0, 0)", "equivalent_wavevectors": 6, "frequency_cm-1": 74, "speed_km_per_s": 7.4, "lifetime_ps": 47, "percent_of_heat": 2.6}, {"branch": 1, "at": "q = (1/13, 0, 1/3)", "equivalent_wavevectors": 12, "frequency_cm-1": 48, "speed_km_per_s": 4.3, "lifetime_ps": 47, "percent_of_heat": 1.5}, {"branch": 2, "at": "q = (1/13, 0, 1/3)", "equivalent_wavevectors": 12, "frequency_cm-1": 50, "speed_km_per_s": 4.6, "lifetime_ps": 39, "percent_of_heat": 1.3}, {"branch": 13, "at": "q = (2/13, 1/13, 1/3)", "equivalent_wavevectors": 24, "frequency_cm-1": 175, "speed_km_per_s": 3.7, "lifetime_ps": 44, "percent_of_heat": 1.3}, {"branch": 9, "at": "q = (2/13, 0, 0)", "equivalent_wavevectors": 6, "frequency_cm-1": 141, "speed_km_per_s": 5.3, "lifetime_ps": 76, "percent_of_heat": 1.2}, {"branch": 1, "at": "q = (1/13, 0, 0)", "equivalent_wavevectors": 6, "frequency_cm-1": 45, "speed_km_per_s": 4.6, "lifetime_ps": 52, "percent_of_heat": 1.1}, {"branch": 9, "at": "q = (2/13, 0, 1/3)", "equivalent_wavevectors": 12, "frequency_cm-1": 141, "speed_km_per_s": 5.6, "lifetime_ps": 29, "percent_of_heat": 1.0}], "heat_capacity_weighted_anharmonic_linewidth_percent_of_frequency": 0.19, "cubic_forces_at_classical_thermal_displacements_percent_of_harmonic": 12, "four_phonon_percent_of_heat_carrying_phonons_scattering": 17, "tunnelling_percent_of_conductivity": 0}, "measured": ["Measured: thermal conductivity 3.9 W/(m K) (298 K, lattice part).", "Measured: thermal conductivity 21.2 W/(m K) (ceramic, in the basal plane, highly oriented (textured) sample).", "Measured: thermal conductivity 14.1 W/(m K) (ceramic, along c, highly oriented (textured) sample).", "Measured: thermal conductivity 13.5 W/(m K) (Ti4AlN3 type, ceramic, 298 K, total, from linear fit to data).", "Measured: thermal conductivity 13 W/(m K) (300 K)."], "structure": {"cell": {"a": 3.142, "c": 24.278}, "sites": [["Nb", "4e", 0, 0, 0.157], ["Nb", "4f", "1/3", "2/3", 0.0552], ["Al", "2c", "1/3", "2/3", 0.25], ["C", "2a", 0, 0, 0], ["C", "4f", "1/3", "2/3", 0.6083]], "relaxed_in": "r²SCAN", "starting_structure": "a calculated one from the Materials Project"}, "ground_state": {"method": "r²SCAN", "program": "dft", "energy_above_hull_meV_per_atom": 10, "magnetic_order": "none"}, "notes_on_the_results": {"notes": ["Its phonons live so long that scattering by electrons, which is left out, may well dominate. So the conductivity may be several times too high, and fall too fast with temperature.", "The conductivity would be 32% higher without four-phonon scattering, and 11% lower in the relaxation-time approximation.", "Our own correction for the longest sound waves, which phono3py's mesh samples poorly, gives 5% of the conductivity.", "A separate calculation of its harmonic spectrum, by frozen waves, found no imaginary mode at its own wavevectors."]}, "run_times": {"this_property": ["Drawing of randomly displaced supercells: 1 s on 4 vCPUs (AMD EPYC).", "r²SCAN single point, 58 runs: from 13 s (48 atoms, 25 k-points) to 3.5 min (80 atoms, 70 k-points) on 16 vCPUs (AMD EPYC), summing to 43 min.", "phono3py and FourPhonon, phonon Boltzmann transport with three-phonon scattering and randomly sampled four-phonon processes, after a fit of force constants to given forces (16 atoms, 507 three-phonon q-points): 4.8 min on 16 vCPUs (AMD EPYC).", "Together these used 13 vCPU-hours."]}}